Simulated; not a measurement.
{"formula": "Ba2MgHfSe5", "space_group": "Cmc2_1", "property": "surface energy and band edges", "of": {"face": "(1 0 0)", "termination": "Ba2MgHfSe5, with Ba2MgHfSe5 at 2.08 Å beneath it as cut"}, "method": {"name": "r²SCAN+rVV10 on a slab, with HSE06 for the band edges that are marked so", "program": "dft", "known_error": "In our tests on ten faces, ionisation energies were on average 0.4 eV off in HSE06 and 0.8 in r²SCAN, and up to 1.1 and 1.7 too low (MgO), and seven faces' affinities 0.3 and 0.4 eV off on average, and up to 0.9 and 1.2; the surface energy is untested."}, "notes": ["The band edges are the crystal's own, and leave out the face's states in the gap.", "The cut breaks 9.8 Ba–Se (3.16 to 3.70 Å), 3.3 Hf–Se (2.73 to 2.78 Å) and 1.6 Mg–Se (2.53 Å) bonds per nm², for the two new faces together.", "The slab is bare and stoichiometric. A learned potential (PET-OMat) chose its cut and starting positions, from which r²SCAN+rVV10 relaxed it, with its middle held. A reconstruction may have been missed.", "The remaining notes are on the crystal's structure and ground state.", "The gap in r²SCAN+rVV10 is typically 20 to 30% too narrow, by our tests.", "With spin–orbit coupling a gap in r²SCAN+rVV10 is usually too narrow, so it needn't be nearer the real one than the gap without."], "caution": "Some of these results are doubtful; see the notes after them.", "values": {"surface_energy_J_per_m2": 0.69, "ionisation_energy_eV": 4.93, "electron_affinity_eV": 3.76, "ionisation_energy_hse06_eV": 5.19, "electron_affinity_hse06_eV": 3.56, "gap_at_face_eV": 0.84, "filled_surface_states_above_valence_top_eV": 0.33, "tensile_surface_stress_averaged_over_directions_N_per_m": 0.2, "outer_atoms_move_out_from_slab_middle_A": {"Se": {"least": -0.57, "greatest": 0.45}, "Ba": -0.04, "Hf": -0.82, "Mg": -0.17}}, "structure": {"cell": {"a": 4.162, "b": 18.431, "c": 13.273}, "sites": [["Ba", "4a", 0, 0.1082, 0], ["Ba", "4a", 0, 0.1298, 0.3763], ["Mg", "4a", 0, 0.443, 0.2364], ["Hf", "4a", 0, 0.2113, 0.6659], ["Se", "4a", 0, 0.0653, 0.629], ["Se", "4a", 0, 0.2828, 0.0333], ["Se", "4a", 0, 0.3051, 0.3032], ["Se", "4a", 0, 0.3513, 0.6833], ["Se", "4a", 0, 0.4979, 0.9041]], "relaxed_in": "r²SCAN+rVV10", "starting_structure": "a calculated one from the Alexandria database", "slab": {"atoms": 144, "thickness_A": 16.6, "surface_cell": {"a": 13.27, "b": 18.43, "gamma": 90.0}}}, "ground_state": {"method": "r²SCAN+rVV10", "program": "dft", "energy_above_hull_meV_per_atom": 45, "magnetic_order": "none"}, "notes_on_the_results": {"notes": ["The surface energy isn't converged with thickness: a thinner slab gives 0.76 J/m².", "The surface stress isn't converged with thickness: a thinner slab gives 0.4 N/m.", "The values leave out spin–orbit coupling, which takes the crystal's gap from 1.17 to 1.06 eV, and can move both band edges.", "Another cut of this face, which the learned potential puts about as low or lower, wasn't calculated to the end or failed a check.", "The remaining notes are on the crystal's structure and ground state.", "The ground state's band edges weren't searched for again with spin–orbit coupling, so its gap with that may be too wide."]}, "run_times": {"this_property": ["The learned potential PET-OMat, first guess at the structure, which DFT may not use (18 atoms): 9 s on 4 vCPUs (Intel Xeon).", "The learned potential PET-OMat, screening and relaxations of candidate slabs, 4 runs (at most 128 atoms): from 55 s (1 face) to 4.6 min (14 faces) on 16 vCPUs (Intel Xeon), summing to 7.9 min.", "r²SCAN+rVV10 single point, 25 runs: from 19 s (36 atoms, 10 k-points, cell with vacuum) to 13 min (108 atoms, 20 k-points, cell with vacuum) on 16 vCPUs, summing to 85 min.", "r²SCAN+rVV10 single point, 2 runs (18 atoms): 26 s (30 k-points) and 41 s (32 k-points) on 4 vCPUs.", "r²SCAN+rVV10 relaxation in a fixed cell, 9 runs (cell with vacuum): from 41 s (36 atoms, 8 k-points, 7 steps) to 13 min (144 atoms, 4 k-points, 9 steps) on 16 vCPUs, summing to 38 min.", "r²SCAN+rVV10 single point with band energies, 4 runs (cell with vacuum): from 2.8 min (54 atoms, 21 k-points, bands at 21 k-points) to 22 min (144 atoms, 6 k-points, bands at 9 k-points) on 16 vCPUs (Intel Xeon), summing to 42 min.", "r²SCAN+rVV10 single point with band energies, 2 runs (18 atoms, bands at 1 k-point): 23 s (20 k-points) and 36 s (40 k-points) on 4 vCPUs (Intel Xeon).", "HSE06 single point (18 atoms, 40 k-points): 58 s on 32 vCPUs (Intel Xeon).", "HSE06 single point, 2 runs (cell with vacuum): 5.6 min (36 atoms, 10 k-points) and 7.7 min (90 atoms, 2 k-points) on 16 vCPUs (Intel Xeon).", "Together these used 50 vCPU-hours.", "These runs were for 8 cuts of its faces together."]}}